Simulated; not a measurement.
{"formula": "Mn3NiN", "space_group": "Pm-3m", "property": "surface energy and work function", "of": {"face": "(1 0 0)", "terminations": ["Mn2N, with MnNi at 1.92 Å beneath it as cut", "MnNi, with Mn2N at 1.93 Å beneath it as cut"]}, "method": {"name": "r²SCAN on a slab", "program": "dft", "known_error": "In our r²SCAN tests on four faces of Fe and Ni, work functions were 0.25 to 1.0 eV too low, and Fe's mean surface energy matched measurement; other magnets' are untested."}, "notes": ["The slab was started in the crystal's magnetic order, and no other was tried at the face.", "The surface stress is rough: in our test on one face of a metal, it went from 0.8 to 1.9 N/m with the mesh and the thickness.", "The moments are sizes, for each element's outermost atoms, however deep those lie. Each is within a sphere whose radius is about 0.4 of its atom's shortest bond, so a change in that bond at the face changes the value by that alone.", "The cut breaks 26.4 Mn–Mn (2.70 to 2.78 Å), 26.4 Mn–Ni (2.70 to 2.78 Å) and 6.6 Mn–N (1.92 Å) bonds per nm², for the two new faces together.", "The slab's two sides differ, so its energy and stress are their means, and any pair of numbers is in the order of the terminations.", "The slab is bare and stoichiometric. A learned potential (PET-OMat) chose its cut and starting positions, from which r²SCAN relaxed it, with its middle held. A reconstruction may have been missed, and no other thickness was tried.", "The remaining notes are on the crystal's structure and ground state.", "r²SCAN can give a metal moments that are too large, or that the real one lacks, and can choose the wrong order.", "r²SCAN's large moments on Mn made several metals' volumes over 5% too large in our tests."], "caution": "The crystal's structure or ground state is in some doubt; see the notes after the results.", "structure": {"cell": {"a": 3.88}, "sites": [["Mn", "3c", 0, 0.5, 0.5], ["Ni", "1a", 0, 0, 0], ["N", "1b", 0.5, 0.5, 0.5]], "relaxed_in": "r²SCAN", "starting_structure": "a measured one from the Crystallography Open Database", "slab": {"atoms": 20, "thickness_A": 15.4, "surface_cell": {"a": 3.9, "b": 3.9, "gamma": 90.0}}}, "values": {"mean_surface_energy_J_per_m2": 1.49, "work_function_eV": [3.8, 4.33], "mean_tensile_surface_stress_averaged_over_directions_N_per_m": 1.8, "outer_atoms_move_out_from_slab_middle_A": [{"Mn": -0.07, "N": 0.06}, {"Mn": 0.19, "Ni": -0.24}], "moment_within_spheres_of_topmost_atoms_μB": [{"Mn": 3.25, "Ni": 0.28}, {"Mn": 3.92, "Ni": 0.25}], "their_moment_within_spheres_in_the_crystal_μB": [{"Mn": 3.08, "Ni": 0.42}, {"Mn": 2.87, "Ni": 0.42}]}, "ground_state": {"method": "r²SCAN", "program": "dft", "energy_above_hull_meV_per_atom": 53, "magnetic_order": "antiferromagnetic"}, "notes_on_the_results": {"notes": ["The remaining notes are on the crystal's structure and ground state.", "In its magnetic order, a distortion strains the crystal by up to 0.8% and shifts atoms by up to 0.06 Å, which is averaged out in the structure that is given."]}, "run_times": {"this_property": ["The learned potential PET-OMat, first guess at the structure, which DFT may not use (10 atoms): 8 s on 4 vCPUs (Intel Xeon).", "The learned potential PET-OMat, screening and relaxations of candidate slabs, 3 runs (at most 96 atoms): from 50 s (1 face) to 3.3 min (7 faces) on 16 vCPUs, summing to 5.2 min.", "r²SCAN relaxation in a fixed cell, 5 runs (spin-polarised, cell with vacuum): from 73 s (40 atoms, 35 k-points, 5 steps) to 9.9 min (50 atoms, 28 k-points, 10 steps) on 16 vCPUs (AMD EPYC), summing to 20 min.", "r²SCAN single point, 8 runs (spin-polarised): from 22 s (10 atoms, 1,764 k-points) to 5.0 min (50 atoms, 60 k-points, cell with vacuum) on 16 vCPUs (AMD EPYC), summing to 17 min.", "Together these used 11 vCPU-hours.", "These runs were for 5 cuts of its faces together."]}}